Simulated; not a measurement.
{"formula": "Bi3MnO6", "space_group": "Cmc2_1", "property": "effective masses", "method": {"name": "r²SCAN+U without spin–orbit coupling or phonons, as the bare bands' conductivity masses, averaged over each edge's carriers at 300 K", "program": "The DFT code and BoltzTraP2 26.3.1", "known_error": "We have no test on magnets, whose masses depend strongly on the functional and the U."}, "notes": ["A carrier's mass is the harmonic mean over directions.", "The distance to the next band is the least at one k-point, among the states within 0.1 eV of the edge.", "A density-of-states mass is that of one band with both spins which would hold as many carriers.", "Spin–orbit coupling on its heavy atoms can change the masses markedly.", "The moments are held in their order, which a real crystal may have lost at 300 K. Another order, even of nearly the same energy, can halve or double a heavy mass.", "These masses can depend strongly on the U, and with the same U two codes differed by a quarter in one of our tests. Real carriers in such a crystal may hop as small polarons, which are left out.", "Coordinates of k are in the reciprocal axes of the conventional cell.", "The remaining notes are on the crystal's structure and ground state.", "In our tests on oxides, the gap in r²SCAN with a U missed measured ones by 0.5 eV on average, and was about as often too wide as too narrow.", "r²SCAN+U can choose the wrong magnetic order, or give one to a crystal that really has none."], "caution": "Some of these results are doubtful; see the notes after them.", "values": {"electron_mass_mₑ": 2.8, "electron_masses_by_direction_mₑ": {"along c": 2.2, "along a": 2.8, "along b": 4.0}, "electron_density_of_states_mass_mₑ": 3.1, "effective_density_of_conduction_states_at_300_K_per_cm3": 1.4e+20, "conduction_bottom_at": "near k = (0, 1, 0.21)", "distance_to_the_next_conduction_band_of_its_spin_eV": 0.42, "distance_to_the_conduction_bottom_of_the_other_spin_eV": 1.49, "hole_mass_mₑ": 1.6, "hole_masses_by_direction_mₑ": {"along a": 1.1, "along b": 1.2, "along c": 12}, "hole_density_of_states_mass_mₑ": 1.7, "effective_density_of_valence_states_at_300_K_per_cm3": 5.8e+19, "valence_top_at": "zone-boundary point k = (0, 1, 0)", "distance_to_the_next_valence_band_of_its_spin_eV": 0.03, "distance_to_the_valence_top_of_the_other_spin_eV": 0.55}, "structure": {"cell": {"a": 9.626, "b": 11.362, "c": 5.462}, "sites": [["Bi", "4a", 0, 0.101, 0], ["Bi", "8b", 0.2073, 0.3711, 0.017], ["Mn", "4a", 0, 0.3746, 0.5066], ["O", "4a", 0, 0.2842, 0.7898], ["O", "4a", 0, 0.4724, 0.2079], ["O", "8b", 0.1408, 0.0238, 0.7382], ["O", "8b", 0.1666, 0.2852, 0.367]], "relaxed_in": "r²SCAN+U (U = 1.7 eV on Mn)", "starting_structure": "a calculated one from the Alexandria database"}, "ground_state": {"method": "r²SCAN+U", "program": "dft", "energy_above_hull_meV_per_atom": 75, "magnetic_order": "ferromagnetic", "kind_of_order_is_decided_in_this_method": false}, "notes_on_the_results": {"notes": ["The valence band comes within 0.02 eV of its top at a point near k = (0, 1, 0.21) too.", "The gap of these bands, 0.93 eV, is well under HSE06's, 1.91, but HSE06 can overstate the gaps of such compounds, so either may be the nearer.", "The remaining notes are on the crystal's structure and ground state.", "The magnetic order is undecided, since the lowest states are too close to rank with confidence.", "The gap depends on the order: in r²SCAN+U and on the same k-points, another state, with opposed spins and no net moment, has a gap that is 0.18 eV wider."]}, "run_times": {"this_property": ["r²SCAN+U single point with band energies, 7 runs (20 atoms, 128 k-points, spin-polarised): from 19 s (bands at 4 k-points) to 2.0 min (bands at 320 k-points) on 16 vCPUs (AMD EPYC), summing to 8.0 min.", "BoltzTraP2, band interpolation and Boltzmann transport (20 atoms, 4 bands, 488 irreducible k-points): 16 s on 4 vCPUs (AMD EPYC).", "Together these used 2.2 vCPU-hours."]}}